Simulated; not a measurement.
{"formula": "LaScAu4In2", "space_group": "R-3m", "property": "relaxed structure and formation energy", "method": {"name": "r²SCAN", "program": "our DFT code", "known_error": "On alloys and other crystals with few anions or none in our tests, it missed measured formation enthalpies by 0.05 eV per atom and volumes by 1.5% on average. Its competing phases and elements may have used any of our builds. Put on one zero, their energies agreed within 0.13 meV per atom in nine of ten, but about one magnetic run in fifty ended in another state."}, "notes": ["A learned potential took the relaxation's first steps, and DFT finished it. No distortion of lower symmetry was looked for, except any that an order of spins or orbitals brings, so the crystal may be unstable against one.", "The values with spin–orbit coupling rest on a further run, with no atom moved. All the others leave it out. In our tests on six compounds, our DFT code and VASP differed by 0.01 eV per atom on average in the coupling's effect on the formation energy.", "The hull is built from a list of measured and predicted phases of these elements, in the same method. Most of those were relaxed by a learned potential and then loosely by DFT, which in a few left the potential's cell as it was.", "In our tests the cohesive energies of 22 transition metals missed by 0.4 eV per atom on average, and a compound carries its elements' errors in proportion.", "The states at the Fermi level are averaged over about 0.1 eV.", "A label such as Au1 counts that element's sites, in the structure's order.", "Our list of phases has no other structure of this formula, so none was compared."], "values": {"formation_energy_eV_per_atom": -0.729, "energy_above_hull_meV_per_atom": 36, "cohesive_energy_eV_per_atom": 4.03, "band_gap_eV": 0.0, "states_at_fermi_level_per_eV_per_atom": 0.49, "unenhanced_sommerfeld_coefficient_mJ_per_K2_per_mol_of_atoms": 1.15, "density_g_per_cm3": 11.64, "volume_Å3_per_atom": 21.43, "magnetic_order": "none", "formation_energy_with_spin_orbit_eV_per_atom": -0.74, "band_gap_with_spin_orbit_eV": 0.0, "states_at_fermi_level_with_spin_orbit_per_eV_per_atom": 0.5, "dimensions_of_bonding": 3, "is_polar": false, "nearest_neighbours_Å": {"Sc–Au": 2.79, "Au–In": 2.88, "La–Au": 3.15}, "neighbours": {"La": "8 Au (6 at 3.15 and 2 at 3.45 Å) and 6 In at 3.56 Å", "Sc": "8 Au (2 at 2.79 and 6 at 2.90 Å) [cube]", "Au1": "4 In (1 at 2.88 and 3 at 3.03 Å), 3 Sc at 2.90 Å, 6 Au (3 at 3.24 and 3 at 3.40 Å) and 1 La at 3.45 Å", "Au2": "1 Sc at 2.79 Å, 3 In at 2.88 Å, 3 La at 3.15 Å and 3 Au at 3.40 Å", "In": "7 Au (4 at 2.88 and 3 at 3.03 Å), 3 Sc at 3.45 Å and 3 La at 3.56 Å"}, "lowest_mixture_of_other_formulas": [{"formula": "LaAu2In2", "space_group": "I4/mmm", "share_of_atoms": 0.625, "formation_energy_eV_per_atom": -0.7, "structure_is_from": "Alexandria"}, {"formula": "ScAu2", "space_group": "I4/mmm", "share_of_atoms": 0.375, "formation_energy_eV_per_atom": -0.874, "structure_is_from": "the Materials Project"}], "energy_above_that_mixture_meV_per_atom": 36}, "structure": {"cell": {"a": 4.81, "c": 25.669}, "sites": [["La", "3a", 0, 0, 0], ["Sc", "3b", 0, 0, 0.5], ["Au", "6c", 0, 0, 0.1343], ["Au", "6c", 0, 0, 0.3912], ["In", "6c", 0, 0, 0.2463]], "relaxed_in": "r²SCAN", "before_relaxation": {"source": "a calculated one from the Alexandria database", "space_group": "R-3m", "cell": {"a": 4.838, "c": 25.871}, "sites": [["La", "3a", 0, 0, 0], ["Sc", "3b", 0, 0, 0.5], ["Au", "6c", 0, 0, 0.1344], ["Au", "6c", 0, 0, 0.3901], ["In", "6c", 0, 0, 0.2467]]}}, "notes_on_the_results": {"notes": ["The formation energy is relative to double hcp La, hcp Sc (ferromagnetic in r²SCAN, unlike the real metal; the moments lower that metal by about 40 meV per Sc atom), fcc Au and tetragonal In.", "No lower state came from starting with parallel or opposed spins."]}, "run_times": {"relaxation_and_ground_state": ["The learned potential PET-MAD, first guess at the structure, which DFT may not use (8 atoms): 9 s on 4 vCPUs (AMD EPYC).", "Our DFT code, r²SCAN single point, 7 runs (8 atoms): from 9 s (50 k-points, spin-polarised) to 16 s (242 k-points, spin-polarised, light settings) on 4 vCPUs (AMD EPYC), summing to 84 s.", "Our DFT code, r²SCAN single point, 3 runs (16 atoms, spin-polarised, light settings): from 11 s (121 k-points) to 19 s (128 k-points) on 16 vCPUs (AMD EPYC), summing to 47 s.", "Our DFT code, r²SCAN relaxation (8 atoms, 256 k-points, 5 steps): 8 s on 16 vCPUs (AMD EPYC).", "Our DFT code, r²SCAN single point with band energies (8 atoms, 256 k-points, bands at 154 k-points): 11 s on 16 vCPUs (AMD EPYC).", "Our DFT code, r²SCAN single point with density of states (8 atoms, 108 k-points, 864-point k-mesh for the density of states): 18 s on 4 vCPUs (AMD EPYC).", "Our DFT code, r²SCAN+SOC single point with density of states (8 atoms, 108 k-points, 864-point k-mesh for the density of states): 21 s on 16 vCPUs (AMD EPYC).", "Together these used 31 vCPU-minutes."]}}